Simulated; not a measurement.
{"what": "Modifying a surface, as before an etch: added HCl, on a rearranged form of hydroxylated α-Al₂O₃(1-102), with terminal OH and bridging OH", "coverage": "1 HCl molecule in the cell, which is 0.8 per nm², or 1/5 for each (1×1) cell of the unreconstructed face", "series": "The coverage changes, through 1, 2, 4, 6 and 8 in the cell.", "method": "Plane-wave PAW DFT in our DFT code, with a smooth cutoff centred on 570 eV, a Γ-centred 2×2 mesh, a dipole correction, and Gaussian smearing of 0.02 eV, extrapolated to zero. Slabs and gases were relaxed in r²SCAN+rVV10. RPBE, rev-vdW-DF2 and HSE06 are single points on the r²SCAN+rVV10 structures and lattice, and of those only rev-vdW-DF2 has dispersion. The cell keeps the untreated lattice, so a modified layer can be strained. Energies have no zero-point, thermal or spin–orbit terms, and none is a barrier. Each slab's energy had a search for lower electronic states, spin-polarised ones included (a lighter one in HSE06). Each gas is the lowest of a few shapes, in each functional's own lowest spin, which needn't be the measured ground state.", "starting_surface": "Al₆₀H₂₀O₁₀₀, over 121.7 Å². The slab was cut from the bulk crystal, with 3 layers of five planes, of which the lowest is held. Water was split on it, at places that were sought with the learned potential PET-MAD and ranked in r²SCAN+rVV10. Its back has the same ending, which is held too. All that, and any count in its name, describes the surface as it was first made. A further search with nothing added, on learned potentials and then in DFT, found a rearranged form, which is the start here. Its energy against the first, in eV a cell, is -0.35 in r²SCAN+rVV10, +0.01 in RPBE and -0.27 in rev-vdW-DF2. Back bonds broken: none. New ones: none. It has 4 fewer OH and 2 more H₂O. A real surface needn't have this form.", "search": "Basin hopping with short anneals, on the learned potentials PET-MAD-XS and PET-MAD-S (1.6), which have no spin, tried 4,453 structures, with the added atoms on the surface, in its bonds and beneath it. The lowest from a search that began on the surface as it was first made was a start and a candidate too. The lowest structures with other added elements were also tried here, first on a learned potential. The structure shown was missed by this coverage's own search, and made from the lowest with another element in the added one's place. The surface's own atoms could move, but none was added or lost. A structure didn't count if a molecule had come off (but for a hydride that hydrogen bonds hold), if two like added atoms had bonded, if one lay among the held atoms, or if it stood over 6 Å above the starting top. DFT calculated 18 of them and relaxed 14, with PET-MAD-S choosing the optimiser's steps. The lowest in this cell needn't be the real surface's form, nor one that it can reach.", "known_errors": "This surface's values haven't been checked against measurements. On elemental metals, r²SCAN+rVV10 overbound 14 measured adatoms by a mean 12% of their bonds (0.41 eV), and RPBE erred by 5%. Against nine measured enthalpies of reactions among main-group gases, the bare electronic energies were off by a mean 2% (0.16 eV) in r²SCAN+rVV10, 8% in RPBE, 5% in rev-vdW-DF2 and 2% in HSE06. Against four of tungsten's fluorides, which also lack spin–orbit coupling, r²SCAN+rVV10 overbound by a mean 7% (0.9 eV). Removal energies haven't been checked against measurements, and aren't etch rates. They can jump by several eV between coverages, with how well the hole heals. Of about 1,600 whose remaining atoms another calculation also reached, a fifth were over 10% lower with the rest in its lowest known form. RPBE's removal energies can be far below the others'. In one test each on Si, TiN and HfO₂, relaxing the slabs in RPBE at its own volume raised them by 1, 5 and 19% (up to 0.65 eV), which closed under a fifth of that difference. A second search, twice as hard and from another seed, ended over 0.05 eV a cell above or below the first in 3 of 78 plain overlayers, and in 33 of 76 rebuilt layers. Those 33 differed by a median 3% of the mean reaction energy (0.04 eV), and four by over 10%. On the same structures and one k-point, VASP differed from our DFT code by a mean 0.7% in both 173 reaction energies (0.01 eV) and 100 removal energies (0.03 eV).", "lowest_structure_in_r²SCAN+rVV10": "The added atoms lie on the surface, and break none of its back bonds. Still whole: 0 of the 1 HCl.", "reaction_energies_eV (negative is downhill)": [{"reaction": "HCl(g) → HCl(surface, split or whole)", "mean_from_the_starting_surface": {"r²SCAN+rVV10": -2.16, "RPBE": -1.45, "rev-vdW-DF2": -1.91, "HSE06": -1.88}, "methods_on_its_sign": "they agree"}], "taking_off_an_atom": {"about": "The energy to take one atom of the surface into the gas, alone or with ligands from within 5 Å. PET-MAD-S ranked up to 12 unlike atoms that have enough within that reach, mostly with only their own and the nearest others, and DFT relaxed what the easiest of those left behind. That had no further search, so each value is an upper bound on its reaction's energy in this cell. A lone atom was taken from a modified site. Bonds and moves are net changes, since a like atom can drop into the hole. Only these products were tried.", "from_this_surface": [{"leaves_as": "H₂O(g)", "its_unpaired_electrons_in_r²SCAN+rVV10": 0, "energy_eV": {"r²SCAN+rVV10": 1.9, "RPBE": 1.07, "rev-vdW-DF2": 1.68, "HSE06": 1.56}, "methods_on_the_sign": "they agree", "bonds_cut": {"Al–O": 1}, "its_ligands": "It had 2 of its 2 ligands already.", "atoms_tried": 12, "largest_move_of_the_rest_Å": 0.81}]}, "the_modified_layer": {"about": "All in r²SCAN+rVV10, as means over each group. For the surface's own atoms, two numbers are the values before and after the modification. Bonds are judged by distance. A back bond joins two of the starting surface's atoms, other than H and terminal groups, and counts as broken once it's 25% longer or another atom has gone into it. ICOHP (more negative for a stronger covalent bond, and not a bond energy) and the bond order ICOBI come from our DFT code's own, still provisional projection, and compare only between bonds of the same elements. Bader's charges are left out where their basins are in doubt. Löwdin's depend on the projection, and show only trends.", "added_atoms": [{"atoms": "1 Cl, bonded to 1 Al", "height_over_those_Å": 2.14, "Bader_charge_e": -0.81, "Löwdin_charge_e": -0.37, "Cl–Al": {"length_Å": 2.303, "ICOHP_eV": -5.33, "ICOBI": 0.57}}, {"atoms": "1 H, bonded to 1 O", "height_over_those_Å": 0.71, "Bader_charge_e": 0.61, "Löwdin_charge_e": 0.38, "H–O": {"length_Å": 0.982, "ICOHP_eV": -8.91, "ICOBI": 0.73}}], "lowest_and_highest_added_atom_over_the_starting_top_Å": [-1.36, -0.26], "mean_distance_to_the_nearest_like_added_atom_Å": {"Cl": 10.8, "H": 10.8}, "the_surface's_atoms": [{"atoms": "1 Al, bonded to 1 Cl of the added atoms", "rise_Å": 0.25, "Bader_charge_e": [2.58, 2.58], "change_of_Löwdin_charge_e": -0.16, "back_bonds_an_atom": {"before": 5.0, "kept": 5.0}, "kept_back_bonds": {"to": "O", "length_Å": [1.852, 1.916], "ICOHP_eV": [-5.2, -4.52], "ICOBI": [0.461, 0.394]}}, {"atoms": "1 O, bonded to 1 H of the added atoms", "rise_Å": 0.12, "Bader_charge_e": [-1.7, -1.53], "change_of_Löwdin_charge_e": 0.16, "back_bonds_an_atom": {"before": 3.0, "kept": 3.0}, "kept_back_bonds": {"to": "Al", "length_Å": [1.838, 1.984], "ICOHP_eV": [-5.59, -3.94], "ICOBI": [0.499, 0.34]}}], "broken_back_bonds_in_the_cell": 0}, "levels_eV": {"about": "The edges are the highest filled and lowest empty levels on the mesh, from the vacuum over the top face. The whole slab's are often states of its untreated back, so the upper half's take only levels with a third or more of their weight above about the starting slab's middle, and can jump by 1 eV or more as a level crosses that share. They are a thin slab's, which may be surface states, and aren't the bulk's ionisation energy or electron affinity.", "edges": {"r²SCAN+rVV10": {"before": {"whole_slab": [-6.41, -1.4], "upper_half": [-6.41, -1.4]}, "after": {"whole_slab": [-6.36, -1.36], "upper_half": [-6.36, -1.36]}}, "HSE06": {"before": {"whole_slab": [-7.22, -1.23], "upper_half": [-7.22, -1.23]}, "after": {"whole_slab": [-7.19, -1.22], "upper_half": [-7.19, -1.22]}}}, "rise_of_the_vacuum_level_over_the_held_atoms'_potential": {"r²SCAN+rVV10": -0.06, "RPBE": -0.05, "rev-vdW-DF2": -0.07, "HSE06": -0.04}}, "other_structures": {"others_that_r²SCAN+rVV10_relaxed_to_within_0.01_to_0.2_eV_a_cell": 6, "some_with_other_sites_or_bonds (which needn't be the next lowest)": [{"r²SCAN+rVV10_energy_above_this_one_eV_a_cell": 0.78, "added_atoms": "1 Cl bonded to 1 Al; 1 H bonded to 1 O. Broken bonds of the surface's own: 1."}]}, "structure": {"about": "Relaxed in r²SCAN+rVV10, in Cartesian Å, and without its 115 deepest atoms.", "cell": [[10.798, 0.0, 0.0], [0.674, 11.272, 0.0], [0.0, 0.0, 33.0]], "added": ["Cl 1.75 4.95 15.02", "H 11.04 5.98 13.92"], "others": ["H 10.84 11.08 15.31", "H 5.82 2.08 15.29", "H 8.71 7.30 15.24", "H 0.38 3.34 14.91", "H 6.35 4.29 14.78", "H 7.07 5.78 14.77", "H 10.41 1.90 14.76", "O 10.35 2.91 14.63", "O 6.24 5.26 14.60", "O 10.09 0.39 14.56", "O 5.88 2.68 14.55", "O 8.14 7.05 14.52", "H 4.42 3.67 13.90", "H 6.90 8.17 13.88", "H 8.58 1.36 13.87", "O 6.55 8.85 13.25", "O 10.74 6.60 13.22", "O 8.31 2.01 13.20", "O 4.13 4.29 13.19", "O 6.38 0.18 13.14", "O 11.25 9.20 13.12", "O 2.18 2.45 13.12", "O 2.43 11.06 13.10", "O 8.78 4.71 13.10", "O 4.61 7.01 13.09", "Al 11.44 11.06 12.99", "Al 6.44 2.04 12.95", "Al 8.86 6.54 12.93", "Al 2.28 4.27 12.89", "Al 9.78 3.26 12.87", "Al 5.61 5.53 12.86", "Al 3.06 0.98 12.70", "Al 1.39 7.79 12.65", "Al 4.78 8.77 12.65", "Al 7.99 10.04 12.65", "O 2.17 6.08 12.20", "O 4.66 10.55 12.19", "O 0.51 4.09 12.17", "O 8.78 8.35 12.17", "O 4.67 1.79 12.17", "O 6.36 3.79 12.16", "O 10.54 1.55 12.16", "O 9.55 10.82 12.16", "O 2.96 8.57 12.14", "O 7.12 6.34 12.13", "Al 7.89 4.61 11.45", "Al 10.32 9.20 11.44", "Al 1.24 2.38 11.44", "Al 5.46 0.16 11.44", "Al 3.69 6.83 11.42", "Al 2.76 10.29 11.41", "Al 8.78 1.25 11.39", "Al 4.59 3.50 11.38", "Al 0.36 5.74 11.36", "Al 7.06 7.97 11.31", "O 4.78 5.41 11.05", "O 8.96 3.15 11.04", "O 2.77 3.66 11.04", "O 6.95 1.37 11.03", "O 9.38 5.91 11.02", "O 0.57 7.67 11.01", "O 7.18 9.92 11.00", "O 0.99 10.38 10.99", "O 5.24 8.14 10.98", "O 2.35 0.93 10.97"]}, "run_times": ["r²SCAN+rVV10 relaxation of the starting surface in our DFT code, with other functionals' single points, 2 runs (180 atoms): 586 to 1,087 s each on 16 vCPUs (AMD EPYC, AMD EPYC 9755).", "r²SCAN+rVV10 relaxations of a gas in our DFT code, with other functionals' single points, 2 runs (2 to 3 atoms): 291 to 800 s each on 8 vCPUs (AMD EPYC).", "r²SCAN+rVV10 relaxations with the treatment undone, in our DFT code (180 atoms): 283 s on 16 vCPUs (AMD EPYC 9755).", "HSE06 single points in our DFT code, from r²SCAN+rVV10's states, 2 runs (180 to 182 atoms): 42 to 74 s each on one H100.", "basin hopping on the learned potentials PET-MAD-XS and PET-MAD-S (1.6), 2 runs (182 atoms): 2,569 to 2,933 s each on 16 vCPUs (Intel Xeon).", "r²SCAN+rVV10 relaxations of a coverage's candidates in our DFT code, with other functionals' single points, 2 runs (182 atoms): 1,267 to 3,764 s each on 16 vCPUs (AMD EPYC 9755).", "relaxations with a learned potential, and not DFT, 2 runs (182 atoms): 2 s each on one shared H100.", "r²SCAN+rVV10 relaxations of the surfaces that products leave behind, in our DFT code, with other functionals' single points (179 atoms): 2,003 s on 16 vCPUs (AMD EPYC 9755)."]}